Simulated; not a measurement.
{"conductor": "WSi2 (C11b)", "boundary": "Σ5 (310)[001] symmetric tilt boundary", "disorientation_deg": 36.9, "series": ["The resistance of grain boundaries in WSi2 (C11b): symmetric tilt about [001]", "The resistance of grain boundaries in WSi2 (C11b): twins by 180° about the boundary's normal", "The resistance of the Σ5 (310)[001] symmetric tilt boundary in C11b conductors"], "method": "Landauer transmission at zero bias between two semi-infinite perfect crystals, from plane-wave PAW DFT in our DFT code, in r²SCAN, PBEsol, LAK (the meta-GGA of Lebeda, Aschebrock and Kümmel) and PBEsol+SOC (with spin–orbit coupling), all on one structure. The junction's potential comes from a slab of 204 atoms, with about 25 Å or more of each crystal, k-points that span 38 Å or more, a Gaussian smearing of 0.1 eV and no search for lower electronic states. The program then solved that slab again with Fermi–Dirac occupations at 300 K, on k-points that it chose for an error of 1% in the resistance (394 inequivalent ones in r²SCAN, where the table of runs counts the first run's). Each crystal's potential comes from a bulk run of its own. The plane waves fade out smoothly around 330 eV in r²SCAN, 330 eV in PBEsol, 570 eV in LAK and 330 eV in PBEsol+SOC. The conductance per area, G, is averaged over the electrons' energies at 300 K, with the atoms at rest, and is summed over 1,885 inequivalent k-points in r²SCAN, which the program refined. With G₁ and G₂ the perfect crystals' ballistic conductances, the specific resistance is 1/G − (1/G₁ + 1/G₂)/2, a formula that takes the arriving electrons' directions to be randomised. 1 fΩ m² is 10⁻¹⁵ Ω m².", "structure_found_by": "The clean boundary is flat, ordered and at 0 K. 699 trials on interatomic potentials, ranked by the learned potential PET-MAD, proposed its forms, at the crystal's own composition. r²SCAN relaxed the best in a periodic bicrystal, whose boundaries are about 12 Å apart, and this is the lowest that ended soundly, or the simplest that ties with it. It was then set between two perfect crystals at r²SCAN's lattice, which were held at the offset of that bicrystal's grains, and r²SCAN relaxed the 19 Å between them again, in a slab with about 7 Å or more of each.", "tests": "On 15 ordered grain boundaries in 11 conductors, 25 Å of each crystal in the slab changed the resistance by at most 0.5%. Relaxing a region about 10 Å thicker around each of those boundaries changed its resistance by at most 2%. As a second code, SIESTA with TBtrans repeated 200 of our smaller ordered boundaries in PBEsol, on the same structures and by the same formula. Of those, 95 had a guest, and 183 were drawn at random. It gave no result on 2 more. Our DFT code's whole resistance differed from SIESTA's by a median 1.3%, and by at most 20%.", "lab_check": "We found no usable measurement of the resistance of a boundary or fault in such a compound. On elemental metals' clean boundaries this method missed its lab check, as in earlier studies, since real polycrystals resisted up to several times as much.", "doubts": ["Some of these results are doubtful; see the notes after them."], "results": {"r²SCAN": {"specific_resistance_fOhm_m2": 8.21, "conductance_per_fOhm_m2": 0.06321, "perfect_crystal's_ballistic_conductance_per_fOhm_m2": 0.131, "percent_of_channels_reflected": 51.9, "program's_estimate_of_the_k_sum's_error_in_the_conductance_percent": 0.6}, "PBEsol": {"specific_resistance_fOhm_m2": 8.78, "conductance_per_fOhm_m2": 0.06228, "perfect_crystal's_ballistic_conductance_per_fOhm_m2": 0.137, "percent_of_channels_reflected": 54.7, "program's_estimate_of_the_k_sum's_error_in_the_conductance_percent": 0.7}, "LAK": {"specific_resistance_fOhm_m2": 7.42, "conductance_per_fOhm_m2": 0.06573, "perfect_crystal's_ballistic_conductance_per_fOhm_m2": 0.128, "percent_of_channels_reflected": 48.7, "program's_estimate_of_the_k_sum's_error_in_the_conductance_percent": 0.6}, "PBEsol+SOC": {"specific_resistance_fOhm_m2": 9.45, "conductance_per_fOhm_m2": 0.05886, "perfect_crystal's_ballistic_conductance_per_fOhm_m2": 0.133, "percent_of_channels_reflected": 55.6, "program's_estimate_of_the_k_sum's_error_in_the_conductance_percent": 0.7}}, "range_across_methods_as_percent_of_their_mean": 24.1, "resistivity_that_one_such_boundary_across_a_line_every_10_nm_would_add_uOhm_cm": {"r²SCAN": 82.1, "PBEsol": 87.8, "LAK": 74.2, "PBEsol+SOC": 94.5}, "copper_calculated_likewise": {"boundary": "Σ5 (210)[001] symmetric tilt boundary", "specific_resistance_fOhm_m2": {"r²SCAN": 0.142, "PBEsol": 0.14, "LAK": 0.146}, "this_boundary's_over_that": {"r²SCAN": 58, "PBEsol": 63, "LAK": 51}}, "the_boundary": {"about": "In r²SCAN, for the clean boundary in the periodic bicrystal. A bond joins unlike atoms within 3.27 Å. An atom is disturbed if its neighbours lie, as a root mean square, over a tenth of the shortest bond from their places in either grain.", "lattice_constants_A": [3.212, 3.212, 7.804], "energy_J_m2": 1.528, "excess_volume_A3_per_A2": 0.27, "repeat's_area_A2": 39.6, "the_boundary's_plane_is": "a glide plane", "disturbed_atoms_per_nm2": 40.4, "net_bonds_missing_per_nm2": 10.1, "shortest_distances_A": {"bicrystal": {"Si–Si": 2.45, "Si–W": 2.49, "W–W": 3.09}, "bulk": {"Si–Si": 2.58, "Si–W": 2.61, "W–W": 3.21}}}, "its_electrons": {"method": "r²SCAN", "percent_reflected_at_0.15_eV_below_the_Fermi_level_at_it_and_0.15_eV_above": [51, 50, 67], "least_and_most_Bader_charge_e": {"between_the_crystals": {"W": [0.04, 0.23], "Si": [-0.11, 0.0]}, "in_the_lower_crystal": {"W": 0.08, "Si": -0.04}}}, "structure": {"repeat_in_the_plane_A": [[3.9019, -5.078, 0.0], [3.9019, 5.078, 0.0]], "lower_crystal": {"fills_the_heights_below_A": 3.181, "vectors_A": [[3.9019, -5.078, 0.0], [3.9019, 5.078, 0.0], [0.0, -3.0468, 1.0156]], "atoms_A": [["W", 2.926, -2.285, 5.72], ["Si", 5.539, -2.285, 5.72], ["Si", 8.117, -2.285, 5.72]]}, "atoms_between_A": [["W", 2.926, 3.805, 3.684], ["Si", 1.635, -1.271, 3.684], ["Si", 4.217, -1.271, 3.686], ["W", 2.927, 0.758, 4.7], ["Si", 5.538, 0.758, 4.707], ["Si", 4.216, -4.319, 4.702], ["W", 2.925, -2.285, 5.718], ["Si", 5.54, -2.287, 5.721], ["Si", 4.217, 2.794, 5.715], ["W", 6.827, -0.257, 6.728], ["Si", 1.64, -0.258, 6.734], ["Si", 4.212, -0.257, 6.744], ["Si", 4.219, -3.309, 7.736], ["W", 2.929, 1.78, 7.736], ["Si", 5.53, 1.784, 7.746], ["Si", 5.521, -1.283, 8.766], ["Si", 4.217, 3.801, 8.785], ["W", 2.926, -1.283, 8.782], ["W", 6.818, 0.742, 9.714], ["Si", 1.654, 0.758, 9.743], ["Si", 4.244, 0.748, 9.827], ["Si", 4.229, -2.381, 10.748], ["W", 2.931, 2.773, 10.76], ["Si", 5.496, 2.799, 10.838], ["Si", 0.355, -0.027, 11.741], ["W", 2.949, -0.199, 11.775], ["Si", 5.564, -0.322, 11.822], ["Si", 3.613, 2.217, 13.088], ["W", 4.9, -2.738, 13.135], ["Si", 2.306, -2.566, 13.169], ["Si", 7.447, 0.26, 14.072], ["W", 4.882, 0.234, 14.15], ["Si", 2.278, 0.158, 14.162], ["Si", 6.195, -1.791, 15.083], ["Si", 3.605, -1.781, 15.167], ["W", 4.867, 3.281, 15.196], ["W", 0.976, 1.256, 16.128], ["Si", 6.168, 1.262, 16.125], ["Si", 3.57, 1.256, 16.143], ["Si", 3.579, 4.323, 17.164], ["W", 4.88, -0.759, 17.174], ["Si", 2.268, -0.77, 17.174], ["Si", 2.261, 2.282, 18.166], ["Si", 3.591, -2.797, 18.176], ["W", 4.876, 2.282, 18.182], ["W", 0.974, 0.254, 19.192], ["Si", 6.168, 0.255, 19.195], ["Si", 3.589, 0.252, 19.188], ["W", 4.878, -1.781, 20.21], ["Si", 2.265, -1.78, 20.208], ["Si", 3.588, 3.297, 20.203], ["W", 4.877, 1.266, 21.226], ["Si", 2.266, 1.268, 21.224], ["Si", 3.586, -3.81, 21.226]], "upper_crystal": {"fills_the_heights_above_A": 21.729, "vectors_A": [[-3.9019, 5.078, 0.0], [-3.9019, -5.078, 0.0], [0.0, 3.0468, 1.0156]], "atoms_A": [["W", 4.877, 2.285, 18.175], ["Si", 2.264, 2.285, 18.175], ["Si", -0.313, 2.285, 18.175]]}}, "notes_on_the_results": {"doubts": ["In r²SCAN, PBEsol, LAK and PBEsol+SOC: a crystal has few channels. ", "In PBEsol and PBEsol+SOC: the program didn't reach its target for the k-points."]}, "run_times": ["r²SCAN relaxation between two leads, in our DFT code (96 atoms): 16 s on one H200.", "r²SCAN transmission in our DFT code (204 atoms): 1,389 s on one H100.", "PBEsol transmission in our DFT code (204 atoms): 396 s on one H200.", "LAK transmission in our DFT code (204 atoms): 2,780 s on one H200.", "PBEsol+SOC transmission in our DFT code (204 atoms): 4,099 s on one H200."]}